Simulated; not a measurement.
{"formula": "Rb2MnH5", "space_group": "P4/mmm", "property": "lattice thermal conductivity", "of": {"temperature_K": 600}, "method": {"name": "the phonons' Boltzmann equation with three-phonon, four-phonon and isotope scattering but none by spins, and wave-like tunnelling between branches, on forces from r²SCAN", "program": "The DFT code, phono3py 4.13 and FourPhonon 1.3, with our own scripts for the force constants", "known_error": "In our tests near 300 K, some in PBEsol, crystals that were too anharmonic for this method or had imaginary modes came out at 0.3 to 4 times the measured value."}, "notes": ["The crystal is taken as perfectly ordered, and any mixing of its elements on one kind of site, as in a solid solution, would usually lower the conductivity, and greatly if their masses differ widely.", "The forces are those of the antiferromagnetic state that was calculated, at 0 K. Heat that the spins carry is left out, and so is their scattering of phonons. That scattering would lower the lattice's part, above all where the spins are disordered. In our test at 300 K, MnF₂, MnO and MnTe, and NiO and Fe₂O₃ with a U, came out at 0.7 to 1.4 times their measured conductivities, but Cr₂O₃ at 3.4 times.", "Wavevectors q are in the reciprocal axes of the conventional cell.", "The remaining notes are on the crystal's structure and ground state.", "r²SCAN can choose the wrong magnetic order, or give one to a crystal that really has none."], "caution": "Some of these results are doubtful; see the notes after them.", "structure": {"cell": {"a": 6.038, "c": 4.01}, "sites": [["Rb", "2e", 0, 0.5, 0.5], ["Mn", "1a", 0, 0, 0], ["H", "1b", 0, 0, 0.5], ["H", "4j", 0.1987, 0.1987, 0]], "relaxed_in": "r²SCAN", "starting_structure": "a calculated one, made by putting other elements into a structure from the Materials Project or the Crystallography Open Database and relaxing it with the learned potential PET-OMat"}, "values": {"conductivity_W_per_m_K": null}, "ground_state": {"method": "r²SCAN", "program": "dft", "energy_above_hull_meV_per_atom": 16, "magnetic_order": "antiferromagnetic"}, "notes_on_the_results": {"notes": ["The conductivity isn't settled, since in displacements as large as thermal motion's at 600 K the cubic forces are 35.4% of the harmonic ones, and we trust force constants of the lattice at rest only up to 30%. The fitted force constants give no imaginary phonon.", "The calculation gives its phonons a mean width of 16.9% of their frequencies, counting none as over 100%, which is too wide for the method, whose limit is 8%. That width may be the method's error, since the crystal has stiff bonds, with phonons up to 1535 cm⁻¹, and where such bonds swing, as in a molecular ion, this method can overstate four-phonon scattering. Without four-phonon scattering, whose calculated rates are unsure once they are so high, the mean width would be 6.9%. The solution itself came to 1.39 W/(m K), as a mean over directions. That and the figures below may be far off, and count as no values. In our tests, crystals that were too anharmonic mostly came out at 0.4 to 0.9 times their measured conductivities, but CuI at 4 times. The force constants were fitted to the forces in 48 randomly displaced supercells, with Born charges found by perturbation theory with PBEsol+U, on the crystal as relaxed in that, with a U of 3.9 eV on Mn.", "By direction, the solution came to 1.32 W/(m K) in the plane of a and b, and 1.53 along c.", "The heat capacity is 1.84 MJ/(m³ K). In displacements as large as classical thermal motion's, the cubic forces are 35% of the harmonic ones. The strongest bonds set that figure, which says little of a loosely held atom. Over all the modes, most of which carry little heat, the phonons' widths are on average 16.9% of their frequencies, and would be 6.9% without four-phonon scattering. Four-phonon collisions make 17% of the scattering of those that carry the heat.", "Half of the heat is carried by phonons below 42 cm⁻¹, and nine tenths below 145, in a spectrum that reaches 1535 and whose widest gap runs from 948 to 1347. Half is carried by free paths of over 6.8 nm, in modes that hold 2.7% of the heat capacity. Half is carried by phonons that are faster than 1.7 km/s, and half by those that live longer than 5.5 ps. These medians follow whichever modes still carry the heat, so more scattering can raise them.", "By frequency, in steps of 100 cm⁻¹ from zero, the shares of the heat are 85, 7, 0, 0, 1 and 3%, with 5% above 600. By branch, counted from the lowest at each wavevector, the first 6 carry 22, 21, 28, 6, 2 and 6%, and the other 18 together 15%.", "These are the 8 modes with the largest shares of the heat on this mesh of 1,215 wavevectors, each with its number of equivalent wavevectors, its frequency, speed and lifetime, and their joint share: branch 3 at q = (1/9, 0, 0), ×4, 22 cm⁻¹, 3.3 km/s, 32 ps, 5.5%; branch 3 at q = (1/9, 1/9, 0), ×4, 26 cm⁻¹, 2.9 km/s, 30 ps, 3.3%; branch 3 at q = (1/9, 0, 1/15), ×8, 31 cm⁻¹, 3.4 km/s, 10.0 ps, 3.0%; branch 1 at q = (1/9, 0, 0), ×4, 9 cm⁻¹, 1.4 km/s, 76 ps, 2.5%; branch 3 at q = (0, 0, 1/15), ×2, 22 cm⁻¹, 4.0 km/s, 18 ps, 2.0%; branch 2 at q = (1/9, 0, 1/15), ×8, 19 cm⁻¹, 2.1 km/s, 16 ps, 2.0%; branch 3 at q = (1/9, 1/9, 1/15), ×8, 36 cm⁻¹, 3.3 km/s, 7.0 ps, 1.8%; branch 1 at q = (2/9, 1/9, 0), ×8, 26 cm⁻¹, 1.9 km/s, 17 ps, 1.3%. The modes nearest Γ also stand for the longer waves that the mesh misses, so their shares, and those of the lowest frequencies, depend on the mesh. The four-phonon rates are sampled at random, so the lifetime and share of a mode that is scattered mostly that way can be far off.", "It would be 23% higher without four-phonon scattering, the same with one isotope of each element, and 1% lower by relaxation times, which treat every collision as resisting the flow. Tunnelling between modes gives 19% of it, or 0.26 W/(m K), which is left out of the shares of the heat above. Our own correction for the longest sound waves, which phono3py's mesh samples poorly, gives 8% of the conductivity. In grains of 100 nm, whose walls scatter every phonon, it is 1.21 W/(m K), or 87% as much. That includes 0.26 W/(m K) of tunnelling, which was calculated again with the walls' scattering added to the modes' widths. Of the heat in those grains, tunnelling aside, half is carried below 49 cm⁻¹ and nine tenths below 454, and the lowest three branches carry 66%. With tunnelling, the conductivity within such a grain is 1.12 W/(m K) along a, 1.12 along b and 1.39 along c. Tunnelling isn't calculated again for the mean values without four-phonon scattering and with one isotope of each element, but is held at 0.26 W/(m K).", "By the fitted force constants, the lowest optical mode at Γ is 65 cm⁻¹, moving the atoms mostly perpendicular to c, with 86% of its kinetic energy on Rb and 13% on Mn; and the lowest mode of the waves that double the cell, at M, is 17 cm⁻¹, moving the atoms mostly perpendicular to c, with 99% of its kinetic energy on Rb. Under 40 cm⁻¹ the fit can be off by tens of cm⁻¹, and can hide a weak instability. A mode can be low because its atoms are heavy, so these shares needn't show which atom is held most loosely.", "At 600 K its phonons are strongly damped. Heat then also shifts their frequencies, which is left out, and can change the value by a third or more. The widths and the four-phonon share may be too high, and the conductivity too low, since the crystal has stiff bonds, with phonons up to 1535 cm⁻¹, and where such bonds swing, as in a molecular ion, this method can overstate four-phonon scattering. Hydrogen's zero-point motion is large, and its effect on the force constants is left out. In our test, r²SCAN gave LiH 1.5 times its measured conductivity, and NaH 3 times a pressed pellet's.", "A separate calculation of its harmonic spectrum, by frozen waves, found no imaginary mode at its own wavevectors.", "The remaining notes are on the crystal's structure and ground state.", "Without a U, the gap in r²SCAN of a compound with moments on an open d shell can be several times too narrow."]}, "run_times": {"this_property": ["Drawing of randomly displaced supercells: 1 s on 4 vCPUs (AMD EPYC).", "r²SCAN single point, 52 runs (spin-polarised): from 12 s (48 atoms, 2×2×2 k-mesh) to 51 s (80 atoms, 12 k-points) on 16 vCPUs, summing to 21 min.", "PBEsol+U single point, 6 runs (16 atoms, spin-polarised): from 15 s (36 k-points) to 46 s (256 k-points) on 4 vCPUs (Intel Xeon), summing to 2.4 min.", "PBEsol+U search for the lowest filling of the orbitals, 2 runs (16 atoms, 8 k-points, spin-polarised, light settings): 4 to 8 s each on 4 vCPUs (Intel Xeon).", "PBEsol+U relaxation (16 atoms, 64 k-points, spin-polarised, 6 steps): 9 s on 16 vCPUs (Intel Xeon).", "PBEsol+U single point with band energies, 2 runs (16 atoms, 150 k-points, spin-polarised): 8 s (bands at 25 k-points) and 16 s (bands at 67 k-points) on 16 vCPUs (Intel Xeon).", "PBEsol+U DFPT permittivity and Born charges with their ground state (16 atoms, 150 k-points, further k-points of its own for the field's response, spin-polarised): 37 s on 16 vCPUs (Intel Xeon).", "phono3py and FourPhonon, phonon Boltzmann transport with three-phonon scattering and randomly sampled four-phonon processes, after a fit of force constants to given forces (8 atoms, 1,215 three-phonon q-points): 2.1 min on 16 vCPUs (Intel Xeon).", "Together these used 6.7 vCPU-hours."]}}